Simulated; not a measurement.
{"what": "the W 4f XPS line at a defect", "defect": "interstitial H", "place": "3.0 Å inside the electrode from interface 1", "stack": "orthorhombic Hf₀.₅Zr₀.₅O₂ between W(001) electrodes", "series": ["XPS lines: Interstitial H, in a stack of orthorhombic Hf₀.₅Zr₀.₅O₂ between W(001) electrodes, by its depth", "XPS lines: Interstitial H inside the electrode, for orthorhombic Hf₀.₅Zr₀.₅O₂ between electrodes, by the electrode"], "model": "The clean cell has 258 atoms and an area of 133 Å², with sides of 11.4 and 11.7 Å. It repeats the electrode and the oxide with no vacuum, so it's a shorted capacitor with two interfaces, whose outer planes of metal are 18.3 Å apart. The electrode is 6 atomic planes of bcc W(001). It's strained by +3.0% and −1.2% in the plane, to fit the oxide, which has r²SCAN's lattice. The oxide has its exact formula, with no further oxygen for the electrode. Its interior is polarised across the layers, from interface 2 towards interface 1, and its planes of Hf and Zr alternate. From interface 1 to 2, its planes of 10 cations have 10, 20, 20, 20, 20, 18 and 12 O atoms before, between and after them. At interface 2 the electrode has drawn O outwards, so that the oxide's outer layers there are rebuilt and have O vacancies of their own. The learned potential PET-MAD annealed its faces from 2200 K, with springs that kept the electrode whole and the layers from mixing. r²SCAN took the lowest of 3 such stacks, tried 14 local disturbances on it (none of the last round lowered it by over 0.06 eV), and relaxed its atoms and period. It is one model, and a real interface has many structures.", "method": "XPS binding energies by ΔSCF in VASP 6.6.1, with plane waves to 420 eV and PAW potentials, in the meta-GGA r²SCAN, the meta-GGA LAK and the GGA PBEsol, each self-consistent. A binding energy is the total energy with one core electron taken from one atom, less the ground state's, with the atoms held. The valence electrons relax about the hole. The hole is spherical and has no spin, and the other core electrons are frozen, so there are no multiplets, spin–orbit splittings, satellites or widths. The structures were relaxed beforehand in our DFT code's r²SCAN. The runs have the one k-point (¼, ¼, 0), 0.2 eV of Gaussian smearing and no spin. The electron goes to the Fermi level, so the cell stays neutral. The hole's periodic images are removed by this study's own model of a Gaussian charge between grounded plates, with the oxide's calculated optical permittivity. The metal's electrons screen the hole, partly on its own atom, whose gain is counted in the bands within about 1 eV of the Fermi level. Holes are made only in the metal and within about 5.5 Å of it, since in so small a cell a further one and its images can pull the oxide's conduction band down to the Fermi level. The defect has the lowest form that a search found near its site, from starts that were built by rule or proposed by learned potentials. It's named as it was built, and its bonds show what it became. Only a few of the added and near atoms have a hole. Most near ones were picked for a bond to an added atom or for the largest change of their potential in our DFT code, so they aren't typical. The Fermi level sets its charge. Its own images are removed by that model too, with the static permittivity and a charge that is fitted to the far atoms' levels. The PAW files are H, Hf_sv_GW, O, W_sv_GW and Zr_sv. Where mixing didn't settle, a run went on by direct minimisation, and any error from FEXCP is that first try's.", "known_errors": "Against measurements, this study's HSE06 values (r²SCAN's at metals) were off on average by 0.32 eV (28.4%) in 55 shifts of atoms at interfaces or defects (with the right sign in 50 of the 51 of 0.3 eV or more), 0.33 eV (12.1%) in 16 shifts between layers (with the right sign in 16 of the 16 of 0.3 eV or more) and 0.42 eV (42% of a typical shift of 1 eV) in 38 lines counted from another element's or from a metal's Fermi level. Our marks are 25% with nine right signs in ten for each of the first two groups, and 0.5 eV for the third. By those, the first misses. Without GeO₂'s values, whose miss led us to change Ge's PAW file, the first group was 0.29 eV (26.6%) off, and the first misses. 49 more measured values have no calculated one. A measured peak's assignment to a bonding is itself often inferred, and some were measured on another shell, as Ga's and Ge's 3d. Of the shifts in the first two groups, W's 3 were 0.08 eV (22%) off, too small. As a test of the frozen core, HSE06's shifts between gas molecules were set against all-electron ΔSCF in PySCF: W 4f was, in one shift, 0.20 eV (5%) too large. The oxide's binding energies include this model's interface dipole, and are probably too high: against 18 measurements, such stacks' barriers for electrons in our DFT code's HSE06 were 0.8 eV off on average (25%) with oxidised interfaces and 1.3 eV (42%) with stoichiometric ones, mostly too low. In r²SCAN, in two stacks on Ru, a 4 × 4 mesh of k-points lowered the metal's line by 0.12 to 0.13 eV, which can be most of a metal atom's shift, and six of the oxide's by up to 0.06 eV (6% of a shift of 1 eV). In four stacks, twice the area moved eight of the oxide's lines by −0.07 to +0.12 eV. It raised most those whose hole draws part of an electron into the oxide, as happens where the barrier is low. ", "conventions": "A shift is positive where the binding energy is higher, and counts from a layer's mean line in the clean stack: W 4f from that of the electrode. A mean line is that of the layer's regular inner atoms, with their mean initial state and the mean screening of up to three of them. In the oxide they are those 3 to 5.5 Å from the metal, which screens them more than it would a thick film, and so unevenly that this zero is uncertain by a few tenths of an eV. A shift's initial-state part is that of the core's Kohn–Sham level in the ground state, and its final-state part is the rest, which comes from how the hole is screened. Each binding energy is calculated as a difference from the same line in a gas, and put on an absolute scale by the measured W 4f₇/₂ at 37.92 eV in W(CO)₆ (as given in Chen, Lawrence Berkeley Laboratory preprint LBL-11443, 1980). A shift uses no measured value. Bader charges are our DFT code's, in r²SCAN, without the hole. Atoms keep their numbers in the clean stack. A depth counts from the plane that divides two layers, which an interface's own atoms can lie on either side of. Added atoms follow the last. A change is an atom's binding energy with the defect, less its own in the clean stack. Places in Å count from the defect's centre, with z across the layers.", "mean_lines_of_the_clean_stack": [{"line": "W 4f", "layer": "electrode", "inner_atoms": 26, "of_which_a_hole_counts_in_the_mean": 1, "shift_eV": "the zero", "W 4f₇/₂ binding energy from the Fermi level, eV": {"r²SCAN": 30.96, "LAK": 31.01, "PBEsol": 31.04}, "standard_deviation_of_their_initial_state_shifts_in_PBEsol_eV": 0.03}], "the_same_atoms_in_the_clean_stack": [{"atom": "W51", "place": "3.1 Å into the electrode from the electrode's outer plane at interface 1", "bonds_angstrom": {"W29": 2.716, "W61": 2.734, "W36": 2.735, "W35": 2.745, "W38": 2.756, "W62": 2.798, "W64": 2.81, "W55": 2.812, "W77": 3.066, "W41": 3.115, "W50": 3.121, "W25": 3.158, "W44": 3.255, "W47": 3.268}, "bader_charge": 0.02, "W 4f shift, eV": {"r²SCAN": 0.02, "LAK": 0.02, "PBEsol": 0.02}, "parts_of_PBEsol's_shift_eV": {"initial_state": 0.03, "final_state": -0.01}, "W 4f₇/₂ binding energy from the Fermi level, eV": {"r²SCAN": 30.98, "LAK": 31.03, "PBEsol": 31.05}}, {"atom": "W29", "place": "3.1 Å into the electrode from the electrode's outer plane at interface 2", "bonds_angstrom": {"W51": 2.716, "W44": 2.719, "W45": 2.726, "W41": 2.733, "W19": 2.772, "W25": 2.785, "W15": 2.8, "W18": 2.815, "W3": 3.066, "W30": 3.122, "W38": 3.133, "W55": 3.188, "W36": 3.254, "W33": 3.254}, "bader_charge": 0.02, "W 4f shift, eV": {"r²SCAN": 0.04, "LAK": 0.03, "PBEsol": 0.04}, "parts_of_PBEsol's_shift_eV": {"initial_state": 0.05, "final_state": -0.01}, "W 4f₇/₂ binding energy from the Fermi level, eV": {"r²SCAN": 31.0, "LAK": 31.04, "PBEsol": 31.07}}], "with_the_defect": [{"place": "3.0 Å into the electrode from the electrode's outer plane at interface 1", "new_bonds_angstrom": {"W29–H259": 1.85, "W41–H259": 1.85, "W51–H259": 1.85, "W55–H259": 1.86}, "atoms_with_a_hole": [{"atom": "W51", "which": "bonded to the added H", "place": "3.1 Å into the electrode from the electrode's outer plane at interface 1", "bonds_angstrom": {"H259": 1.848, "W61": 2.7, "W35": 2.707, "W36": 2.746, "W38": 2.75, "W64": 2.818, "W62": 2.827, "W77": 3.079, "W50": 3.082, "W25": 3.157, "W47": 3.242}, "bader_charge": 0.12, "W 4f shift, eV": {"r²SCAN": 0.09, "LAK": 0.11, "PBEsol": 0.07}, "parts_of_PBEsol's_shift_eV": {"initial_state": 0.1, "final_state": -0.03}, "W 4f₇/₂ binding energy from the Fermi level, eV": {"r²SCAN": 31.06, "LAK": 31.12, "PBEsol": 31.11}, "change_eV": {"r²SCAN": 0.07, "LAK": 0.09, "PBEsol": 0.05}, "parts_of_PBEsol's_change_eV": {"initial_state": 0.07, "final_state": -0.02}}, {"atom": "W29", "which": "bonded to the added H", "place": "3.1 Å into the electrode from the electrode's outer plane at interface 2", "bonds_angstrom": {"H259": 1.85, "W19": 2.739, "W44": 2.739, "W45": 2.747, "W18": 2.781, "W25": 2.782, "W15": 2.801, "W3": 3.029, "W30": 3.125, "W38": 3.132, "W33": 3.229}, "bader_charge": 0.11, "W 4f shift, eV": {"r²SCAN": 0.16, "LAK": 0.18, "PBEsol": 0.14}, "parts_of_PBEsol's_shift_eV": {"initial_state": 0.17, "final_state": -0.03}, "W 4f₇/₂ binding energy from the Fermi level, eV": {"r²SCAN": 31.13, "LAK": 31.19, "PBEsol": 31.18}, "change_eV": {"r²SCAN": 0.13, "LAK": 0.15, "PBEsol": 0.11}, "parts_of_PBEsol's_change_eV": {"initial_state": 0.12, "final_state": -0.01}}], "near_atoms_angstrom": {"H259": [0.0, 0.0, 0.0], "W51": [1.84, -0.18, -0.12], "W41": [-0.78, 1.67, -0.1], "W29": [-0.44, -0.64, -1.68], "W55": [-0.48, -0.7, 1.66], "W45": [-2.64, -1.06, -0.09], "W44": [-0.09, -2.87, -0.12], "W62": [1.48, 2.1, 1.52], "W36": [1.43, 2.07, -1.64], "W77": [1.8, -0.22, 2.96], "W56": [-2.97, 1.25, 1.51], "W64": [2.08, -2.49, 1.48], "W67": [-0.48, 1.62, 3.15], "W30": [-2.99, 1.17, -1.65], "W38": [2.13, -2.43, -1.67], "W25": [1.78, -0.15, -3.27], "W15": [-0.8, 1.61, -3.3]}, "PBEsol's initial-state changes of the near atoms' lines, with no hole, eV": {"W51 4f": 0.07, "W41 4f": 0.08, "W29 4f": 0.12, "W55 4f": 0.08, "W45 4f": 0.04, "W44 4f": 0.04, "W62 4f": 0.03, "W36 4f": 0.04, "W77 4f": 0.0, "W56 4f": 0.02, "W64 4f": 0.02, "W67 4f": -0.02, "W30 4f": 0.01, "W38 4f": 0.02, "W25 4f": 0.02, "W15 4f": 0.02}}], "agreement_of_the_functionals_on_the_changes": {"margin": 0.1, "all methods": {"on_each_atom's_sign": {"agree": 1, "disagree": 0, "too_close_to_tell": 1}, "on_each_pair's_order": {"agree": 0, "disagree": 0, "too_close_to_tell": 1}}, "LAK against r²SCAN": {"on_each_atom's_sign": {"agree": 1, "disagree": 0, "too_close_to_tell": 1}, "on_each_pair's_order": {"agree": 0, "disagree": 0, "too_close_to_tell": 1}, "mean_difference": 0.02, "mean_absolute_difference_as_percent_of_the_mean_size": null, "mean_absolute_difference_in_changes_between_atoms_as_percent_of_their_mean_size": null}, "PBEsol against r²SCAN": {"on_each_atom's_sign": {"agree": 1, "disagree": 0, "too_close_to_tell": 1}, "on_each_pair's_order": {"agree": 0, "disagree": 0, "too_close_to_tell": 1}, "mean_difference": -0.02, "mean_absolute_difference_as_percent_of_the_mean_size": null, "mean_absolute_difference_in_changes_between_atoms_as_percent_of_their_mean_size": null}}, "median minutes for one hole on 32 CPUs, with each functional starting from the last one's orbitals": {"PBEsol": 15.5, "r²SCAN": 15.5, "LAK": 8.7}, "run_times": ["single points of the ground state in VASP, in PBEsol, then r²SCAN, then LAK, 2 runs (258 to 259 atoms): 1,668 to 1,682 s each on 32 vCPUs (AMD EPYC).", "single points with a core hole in VASP, in PBEsol, then r²SCAN, then LAK, 5 runs (258 to 259 atoms): 1,765 to 5,535 s each on 32 vCPUs (AMD EPYC, Intel Xeon)."]}